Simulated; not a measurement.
{"formula": "Ca3Al2Si3O12", "space_group": "Ia-3d", "property": "point defect", "of": {"defect": "Pr on Ca's site"}, "method": {"name": "r²SCAN supercell at one k-point, searched from several starting structures in PBEsol, corrected for its size, and set against HSE06's band edges, with the 4f electrons of Pr held in the core, as many as Pr³⁺ has", "program": "VASP 6.6.1, with our DFT code for the band edges and the permittivity, and pydefect 0.10.1 for the correction", "known_error": "This sort of defect wasn't checked systematically, but donors' levels deeper than 0.1 eV were 0.4 eV from measured ones on average, and anion vacancies' 0.6 eV; any level at which the 4f shell of Pr gains or loses an electron is missing, and so is any charge that needs one; formation energies were 0.5 eV off for Schottky and Frenkel pairs, nearly all in halides, and a like calculation of neutral oxygen vacancies was 0.8 eV off."}, "notes": ["Charges from +1 to −1 were calculated, in a supercell of 80 atoms whose images lie 10.3 Å apart. There, at one mean-value k-point, away from Γ, VASP relaxed ten defect structures with PBEsol, and then, with r²SCAN, the best at each charge that the defect held. A relaxation stops, often at its first step in the second functional, once it is predicted to gain under 4 meV more in the first or 8 meV in the second, and that gain is counted. One that runs out of steps may have up to 50 meV left. The size correction (after Kumagai and Oba) uses a static permittivity of 8.6.", "The competing phases have Pr only as trivalent, so a real phase with another valence could raise the defect's least cost.", "The 4f electrons of Pr are held in the core, so any band edge, level or trapping that they would bring is left out.", "The remaining notes are on the crystal's structure and ground state.", "The gap in r²SCAN is typically 20 to 30% too narrow, by our tests."], "caution": "Some of these results are doubtful; see the notes after them.", "structure": {"cell": {"a": 11.846}, "sites": [["Ca", "24c", 0.125, 0, 0.25], ["Al", "16a", 0, 0, 0], ["Si", "24d", 0.375, 0, 0.25], ["O", "96h", 0.0383, 0.0451, 0.6512]], "relaxed_in": "r²SCAN", "starting_structure": "a measured one from the Crystallography Open Database"}, "values": {"host_band_gap_eV": 7.07, "stable_charges": [1, 0, -1], "transition_levels": [{"charges": "+1/0", "above_valence_band_eV": 5.8, "below_conduction_band_eV": 1.26}, {"charges": "0/-1", "above_valence_band_eV": 6.98, "below_conduction_band_eV": 0.09}], "formation_energy_with_fermi_level_at_valence_band_top_eV": {"+1": -3.79, "0": 2.01, "-1": 8.99}, "formation_energy_with_fermi_level_in_mid_gap_eV": -0.26, "growth_for_these_energies": {"favours_the_defect": "most", "chemical_potentials_from_elements_at_0_K_eV": {"Pr": -2.88, "Ca": -2.9}, "in_equilibrium_with": ["elemental Si", "solid Al₂O₃ from the Materials Project", "solid Al₂SiO₅ from the Materials Project", "solid CaPr₄Si₃O₁₃ (structure by analogy)"]}, "unpaired_electrons_outside_4f_shells": {"+1": 0, "0": 1, "-1": 0}, "capture_of_a_carrier": {"charge_before": 0, "captures": "hole", "zero_phonon_line_eV": 5.8, "relaxation_energy_eV": 0.89, "mean_phonon_energy_meV": 75, "huang_rhys_factor": 11.8, "classical_barrier_to_nonradiative_capture_eV": 6.82, "emission_peak_if_radiative_eV": 4.92, "emission_width_at_300_K_eV": 0.64}}, "ground_state": {"method": "r²SCAN", "program": "our DFT code", "energy_above_hull_meV_per_atom": 0, "magnetic_order": "none"}, "notes_on_the_results": {"notes": ["Aligned by the mean electrostatic potential, HSE06's valence-band top lies 0.86 eV below r²SCAN's, and its conduction-band bottom 0.33 eV above r²SCAN's, whose gap is 5.87 eV with the supercell's settings. Unless it is said below, a deep level stays put while those edges move, so its depth changes by that edge's shift.", "At a charge of +1, it has 8 O at 2.37 to 2.49 Å, where Ca had 8 O at 2.32 to 2.49 Å. At a charge of 0, with one unpaired electron and 64% of the atoms' spin on one Pr, it has 8 O at 2.41 to 2.53 Å, where Ca had 8 O at 2.32 to 2.49 Å. At a charge of −1, it has 8 O at 2.44 to 2.56 Å, where Ca had 8 O at 2.32 to 2.49 Å.", "At a charge of 0 the defect can capture a hole from the valence-band top, which frees 5.80 eV. The atoms then move, by 1.4 amu^½ Å in mass-weighted distance, and give 0.89 eV to phonons, so the emission peaks at 4.92 eV. Of that relaxation, 0.44 eV is the correction for the cell's size, mostly for the ions' polarisation beyond it. The motion and its forces are only those within the cell. By the forces that set off that motion, the phonons' mean energy is 75 meV, and so the Huang–Rhys factor is 12. That makes the band 0.61 eV wide at half its height in the cold, and 0.64 eV at 300 K. The two states' parabolas cross 6.8 eV up, which is the classical barrier to capture without light. Any error in HSE06's gap passes into these energies. Stiff modes rule the phonons' mean energy, so the Huang–Rhys factor is a lower bound. This isn't the light of a transition within Pr's own d or f shells, which wasn't calculated. The hole is taken from its band's edge, though by this method it first traps itself in this crystal, by 0.77 eV, which would lower the zero-phonon line by as much. In our tests in GaN, this method's emission peaks were 0.15 to 0.9 eV too low.", "O₂ is taken as no richer than at 1000 K and 1 bar, and all else is at 0 K. With the Fermi level less than 3.79 eV above the valence-band top its energy is below zero, so it would form until it had pushed the Fermi level back.", "The level (0/−1) lies inside r²SCAN's own conduction band, and would leave the gap if it moved with that edge to HSE06's. The level (0/−1) lies so near the conduction-band bottom that the charge −1 may not be stable. Only the nearest neighbours are listed, so longer bonds may be left out. HSE06 often makes so wide a gap too narrow, by a few tenths of an eV or, in the widest, by over 2 eV, so levels may lie further from one edge or both than is given, and one just inside the true gap may be missed. The edges' error also passes into the formation energies of charged states, and of those with a shallow or localised carrier."]}, "run_times": {"this_property": ["Our DFT code, r²SCAN single point (80 atoms, 3×3×3 k-mesh): 8 s on 16 vCPUs (AMD EPYC).", "Our DFT code, HSE06 single point (80 atoms, 2×2×2 k-mesh): 2.9 min on 16 vCPUs (AMD EPYC).", "Our DFT code, r²SCAN single point with band energies (80 atoms, 3×3×3 k-mesh, bands at 4 k-points): 12 s on 16 vCPUs (AMD EPYC).", "Our DFT code, r²SCAN DFPT Γ-point phonons, permittivity and Born charges with their ground state (80 atoms, 3×3×3 k-mesh, further k-points of its own for the field's response): 9.0 min on 16 vCPUs (Intel Xeon).", "pydefect, finite-size charge corrections, 12 runs: 2 to 3 s each on 4 vCPUs (AMD EPYC), summing to 27 s.", "Its runs, timed or not, include those on the perfect crystal, and any on an element, but not those behind its hull of competing phases."]}}